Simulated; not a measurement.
{"formula": "Zr5GaBi3", "space_group": "P6_3/mcm", "property": "electric field gradients and quadrupole couplings", "method": {"name": "r²SCAN", "program": "dft", "known_error": "In our tests on 74 crystals, 83 quadrupole couplings of various elements lay typically 10% from the measured ones, and within 25% four times in five, though small ones can be far off."}, "notes": ["The gradients are for atoms at rest. Vzz is the tensor's principal value of largest size. A coupling is the size of eQVzz/h, for the isotope's tabulated quadrupole moment Q (Stone, IAEA, INDC(NDS)-0833, 2021, and for Bi arXiv:2503.19488). A site's number counts its element's sites in the structure's order. The gradients are calculated with harder PAW data than usual, which can change the gradients at elements other than Bi by about a tenth.", "Spin–orbit coupling is left out, which can move the gradients at and beside Bi. In our tests it moved some heavy elements' by next to nothing, and Bi's in Bi₂Se₃ by over half."], "caution": "Some of these results are doubtful; see the notes after them.", "structure": {"cell": {"a": 8.836, "c": 5.932}, "sites": [["Zr", "4d", "1/3", "2/3", 0], ["Zr", "6g", 0.2628, 0, 0.25], ["Ga", "2b", 0, 0, 0], ["Bi", "6g", 0.6102, 0, 0.25]], "relaxed_in": "r²SCAN", "starting_structure": "a guess, made by putting other elements into another crystal's structure, and relaxing or resizing it with learned potentials"}, "values": {"sites": {"Zr1": {"Vzz_1e21_V_per_m2": -3.14, "asymmetry": 0.0, "isotope": "91Zr", "quadrupole_coupling_size_MHz": 13.4, "highest_NQR_line_MHz": 4.01}, "Zr2": {"Vzz_1e21_V_per_m2": -2.97, "asymmetry": 0.1, "isotope": "91Zr", "quadrupole_coupling_size_MHz": 12.6, "highest_NQR_line_MHz": 3.78}, "Ga": {"Vzz_1e21_V_per_m2": 4.93, "asymmetry": 0.0, "isotope": "69Ga", "quadrupole_coupling_size_MHz": 20.4, "highest_NQR_line_MHz": 10.2}, "Bi": {"Vzz_1e21_V_per_m2": -15.5, "asymmetry": 0.58, "Vzz_axis": "at right angles to c", "isotope": "209Bi", "quadrupole_coupling_size_MHz": 158, "highest_NQR_line_MHz": 25.6}}}, "ground_state": {"method": "r²SCAN", "program": "dft", "energy_above_hull_meV_per_atom": 0, "magnetic_order": "none"}, "notes_on_the_results": {"notes": ["By Löwdin's projections, Bi's p orbital along the axis of Vzz holds 1.24 electrons, and the two across it 1.17 each on average. These counts move charge from anions to cations, so they compare only between sites with like neighbours, and to about 0.03 electron. In our tests an imbalance of under 0.2 electron followed the gradient poorly.", "At Zr1, Zr2 and Ga, a coarser mesh of k-points may change the gradient by up to a quarter, or by 0.04 × 10²¹ V/m² where it is small.", "The remaining notes are on the crystal's structure and ground state.", "Spin–orbit coupling takes the ground state's density of states at the Fermi level from 0.40 to 0.32 per eV per atom."]}, "run_times": {"this_property": ["r²SCAN single point with electric field gradients, 2 runs (18 atoms, 800 eV cutoff): 30 s (704 k-points) and 34 s (324 k-points) on 16 vCPUs (AMD EPYC).", "r²SCAN single point (18 atoms, 324 k-points): 25 s on 16 vCPUs (AMD EPYC).", "Together these used 24 vCPU-minutes."]}}